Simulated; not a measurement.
{"step": "AlH(CH3)2I* → Al(CH3)2I* + H*", "face": "θ-CuAl₂(001)", "about": "Part of a network of reactions for the thermal atomic layer deposition of CuAl2 on itself. The slab was cut from the crystal at rev-vdW-DF2's lattice (a = 6.044, c = 4.870 Å), and is 7.1 Å thick, with its lowest 55% of atoms held and Al outermost. In rev-vdW-DF2 it had the lowest surface energy of 29 endings of 9 low-index faces that aren't polar, each in its smallest cell, at chemical potentials midway between those of the film's equilibria with its two neighbouring solids. In rev-vdW-DF2's tests of this slab with Cl, CO and an adatom, a finer k-mesh than the energies' moved an energy of adsorption by up to 0.07 eV (5.8%), a wider cell (where the site was the same) by 0.02 eV (1.8%), and more held layers by 0.10 eV (8.0%), where the percentages are of those energies' mean size. The film is taken to be this form of the crystal, though it may grow in another, or be amorphous.", "method": "Plane-wave PAW DFT in our DFT code. rev-vdW-DF2 made the structures and vibrations, from starts that learned potentials proposed, and r²SCAN+rVV10, optB88-vdW and RPBE are single points on those structures. optB88-vdW is close kin to rev-vdW-DF2, so their agreement shows little, and RPBE has no dispersion, so it binds large fragments too weakly. A star marks what is adsorbed. Each fragment is alone in its cell on a clean face, where a film that grows is crowded and rough. Energies are electronic, with no zero-point energy unless they say so. The slab is Al64Cu24, with its lowest 48 atoms held, in a cell of 1.46 nm² by 25 Å, with a dipole correction. Its k-mesh is 3×3 for structures and 3×3 for energies, which are extrapolated from a Gaussian smearing of 0.2 eV. Each energy had a search for lower electronic states. rev-vdW-DF2's also tested for a magnet, and the other methods have spin only where it found one. Wavenumbers are with the slab held still, so by the reduced mass the stretch of a bond to one of its atoms is too low, by up to about half where that atom is much the lighter. Reactants and products are each at their lowest found, and apart, from runs that aren't among those timed here. Atoms count as bonded within 1.22 times the sum of their covalent radii plus 0.1 Å, and hollows of different stacking aren't told apart.", "search": "The learned potential PET-MAD began 18 scans and 40 guesses with the bonds half made, and refined the lowest, which it also tried at 24 other places. Another learned potential climbed from 32 copies of the lowest tops. DFT tried 4 of the lowest paths, and a lower one may exist. Moves between sites and conformers are taken to be faster than the step. One calculator jumped between all these structures, which is the likely cause of any warning on its trajectory's energy.", "known_errors": ["Against 15 barriers of small molecules on Ru, Rh, Ir and NiAl, derived from measurements (three are those of functionals that match molecular beams, one of them RPBE), the mean absolute error was 0.41 eV (46% of the mean size) in rev-vdW-DF2, 0.50 (55%) in r²SCAN+rVV10, 0.35 (39%) in optB88-vdW and 0.16 (18%) in RPBE. On average rev-vdW-DF2 put the 7 from the gas 0.56 eV (77%) too low, the 5 splittings on the surface 0.29 eV (31%) too low and the 3 recombinations 0.28 eV (22%) too high. In rev-vdW-DF2, 29 differences between them of over 0.2 eV (0.87 on average) were 58% off, and 86% had the right sign. So rev-vdW-DF2 missed our pass mark (0.2 eV and 25%, with differences under 50% off and 85% right in sign). RPBE met it. Trends between faces are barely tested. No measured case had a halogen, a precursor or a large ligand, or was on Mo or a silicide.", "In all 26 whole reactions that were checked against tabulated enthalpies (of metal halides, carbonyls and RuO₄), all four methods put the way from the gaseous precursor to the film too far uphill, by a mean 1.6 to 1.9 eV a molecule (47% to 57% of the mean size). Their spread doesn't show this error, and how it's shared among the steps is unknown.", "A random 162 steps were searched again on PET-MAD alone, about three times as hard and from another seed. In rev-vdW-DF2 its top was over 0.1 eV lower (about 14% of a typical barrier) in 24, and that much higher in 11. Only 10 of the lower ones were converged saddles that lead to the products, and those were at most 0.5 eV lower.", "As a test of the program alone, VASP made r²SCAN+rVV10 single points on the same structures for 1099 steps of smaller fragments without spin. Its barriers differed from our DFT code's by a mean 0.004 eV (0.6% of their mean size), and by at most 0.03."], "outcome": "The top is a saddle that was converged on DFT's forces, with a negative curvature along its mode. DFT relaxations from its two sides gave the structures before and after it. Those could stop at 0.05 eV/Å, so either may be a shelf and no true minimum.", "top_above_the_reactants_eV": {"rev-vdW-DF2": 0.37, "r²SCAN+rVV10": 0.38, "optB88-vdW": 0.41, "RPBE": 0.5, "range": "0.13 eV, 31% of their mean size (0.04 eV without RPBE)"}, "reaction_energy_eV": {"rev-vdW-DF2": 0.17, "r²SCAN+rVV10": 0.18, "optB88-vdW": 0.2, "RPBE": 0.27, "range": "0.10 eV, 49% of their mean size (0.03 eV without RPBE)", "signs": "agree"}, "rates": {"about": "By transition-state theory, at kT/h over the highest in free energy of the top and the two sides, with no tunnelling, diffusion or count of equivalent paths. Where two fragments meet, a constant is per site, and is to be multiplied by both coverages. The adsorbate's atoms vibrate harmonically on a rigid slab, with imaginary modes and those under 50 cm⁻¹ raised to that, which understates the entropy of what is loosely bound.", "°C": [200, 300, 400], "forward": {"rev-vdW-DF2_zero_point_change_to_the_top_eV": -0.04, "rev-vdW-DF2_prefactor_over_the_top_at_300_°C_per_s": "1.9e+12", "log10_rate_constant_per_s": {"rev-vdW-DF2": [8.7, 9.3, 9.8], "r²SCAN+rVV10": [8.6, 9.3, 9.7], "optB88-vdW": [8.3, 9.0, 9.5], "RPBE": [7.4, 8.3, 8.9], "range": [1.3, 1.0, 0.9], "range_without_RPBE": [0.4, 0.3, 0.3]}}, "backward": {"rev-vdW-DF2_zero_point_change_to_the_top_eV": 0.0, "rev-vdW-DF2_prefactor_over_the_top_at_300_°C_per_s": "2.0e+12", "log10_rate_constant_per_s": {"rev-vdW-DF2": [10.1, 10.5, 10.8], "r²SCAN+rVV10": [10.1, 10.5, 10.7], "optB88-vdW": [10.0, 10.4, 10.7], "RPBE": [9.9, 10.3, 10.6], "range": [0.2, 0.2, 0.2], "range_without_RPBE": [0.1, 0.1, 0.1]}}}, "in_rev-vdW-DF2": {"apart": {"AlH(CH3)2I*": "H to 1 Al; I to 1 Al", "Al(CH3)2I*": "Al to 2 Al; I to 1 Al", "H*": "H to 1 Al"}, "along_the_path": {"before": {"eV_against_the_top_on_the_structures_mesh": -0.38, "parting_Al1–H10_Å": 1.71, "bonded": "H to 1 Al; I to 1 Al"}, "top": {"eV_against_the_top_on_the_structures_mesh": 0.0, "parting_Al1–H10_Å": 2.49, "bonded": "Al to 2 Al; H to 1 Al; I to 1 Al"}, "after": {"eV_against_the_top_on_the_structures_mesh": -0.02, "parting_Al1–H10_Å": 2.83, "bonded": "Al to 1 Al; H to 1 Al; I to 1 Al"}}, "at_the_top": {"bonds_to_the_slab_Å": {"Al1–Al(s)": [2.78, 3.0], "H10–Al(s)": [1.61], "I11–Al(s)": [2.77]}, "own_bonds_Å": {"Al1–C2": 1.99, "Al1–C6": 1.98, "Al1–I11": 2.77}, "bader_charge_e": -0.95, "bader_charges_e": {"Al1": 1.95, "C2": -0.69, "C6": -0.7, "I11": -0.73}, "work_function_eV": {"clean": 4.06, "with_it": 4.37}, "largest_move_of_a_slab_atom_Å": 0.38, "wavenumbers_cm-1": "20i 28 41 65 81 86 100 117 136 175 191 195 387 524 542 570 599 638 657 712 1144 1166 1382 1388 1392 1396 1732 2903 2926 2973 2997 3006 3008", "structure_Å": "Al1 0.00 0.00 2.56; C2 -1.43 -1.28 3.09; H3 -2.42 -0.87 2.86; H4 -1.36 -2.29 2.65; H5 -1.36 -1.39 4.19; C6 -0.04 1.70 3.58; H7 0.81 1.72 4.28; H8 -0.97 1.76 4.16; H9 0.05 2.60 2.95; H10 1.94 1.35 1.80; I11 2.21 -1.63 2.97; Al(s) -0.40 -0.81 -0.07; Al(s) 1.57 1.09 0.26; Al(s) 2.48 -2.03 0.24"}}, "run_times": ["a search for a fragment's poses with the learned potential PET-MAD (99 atoms): 625 s on 16 vCPUs (AMD EPYC).", "a search for a step's saddles with the learned potential PET-MAD (99 atoms): 1,673 s on 16 vCPUs (AMD EPYC).", "rev-vdW-DF2 search for a saddle and its ends in our DFT code, with the learned potential PET-MAD choosing the steps, 2 runs (99 atoms): 1,278 to 5,181 s each on 16 vCPUs (AMD EPYC).", "rev-vdW-DF2 relaxation of a slab in our DFT code (88 atoms): 45 s on 16 vCPUs (AMD EPYC).", "rev-vdW-DF2 single point on a slab in our DFT code, with a search for lower electronic states, 3 runs (88 to 99 atoms): 29 to 474 s each on 16 vCPUs (AMD EPYC).", "r²SCAN+rVV10 single point on a slab in our DFT code, with a search for lower electronic states, 2 runs (88 to 99 atoms): 112 to 209 s each on 16 vCPUs (AMD EPYC).", "optB88-vdW single point on a slab in our DFT code, with a search for lower electronic states, 2 runs (88 to 99 atoms): 32 to 75 s each on 16 vCPUs (AMD EPYC).", "RPBE single point on a slab in our DFT code, with a search for lower electronic states, 2 runs (88 to 99 atoms): 34 to 57 s each on 16 vCPUs (AMD EPYC).", "searches for saddles and their ends with a learned potential, and not DFT (99 atoms): 40 s on one shared H100.", "rev-vdW-DF2 force constants of an adsorbate by finite differences in our DFT code, 2 runs (99 atoms): 1,011 to 1,277 s each on 16 vCPUs (AMD EPYC)."]}